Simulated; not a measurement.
{"formula": "CuInSe2", "space_group": "I-42d", "property": "relaxed structure and ground state", "method": {"name": "optB88-vdW", "program": "VASP 6.6.1", "in_general": "The crystal is relaxed with density functional theory in VASP, a plane-wave PAW code, using optB88-vdW, a nonlocal van der Waals functional, with spin. DFT starts from a learned potential's guess (PET-MAD or PET-OMat) where that lies near the starting structure, and from the starting structure too where the guess goes far. A few collinear magnetic orders are tried wherever a moment survives, and the relaxation keeps the starting symmetry unless such an order lowers it. All this is at 0 K, for perfectly ordered crystals, without zero-point energy, spin–orbit coupling or a Hubbard U. VASP gives the energies, forces and stresses, and our own optimiser moves the atoms and the cell, with the stress corrected for the finite cutoff."}, "values": {"volume_Å3_per_atom": 25.36, "density_g_per_cm3": 5.51, "formation_energy_eV_per_atom": -0.43, "band_gap_eV": 0.0, "magnetic_order": "none"}, "structure": {"cell": {"a": 5.862, "c": 11.804}, "sites": [["Cu", "4a", 0, 0, 0], ["In", "4b", 0, 0, 0.5], ["Se", "8d", 0.2185, 0.25, 0.125]], "relaxed_in": "optB88-vdW", "starting_structure": "a measured one from the Crystallography Open Database", "before_relaxation": {"space_group": "I-42d", "cell": {"a": 5.784, "c": 11.621}, "sites": [["Cu", "4a", 0, 0, 0], ["In", "4b", 0, 0, 0.5], ["Se", "8d", 0.2274, 0.25, 0.125]]}}, "measured": ["Measured at 293 K: a = 5.784 Å and c = 11.621 Å (Souilah et al., Journal of Solid State Chemistry, 2010; COD 1563481). The relaxed volume is 4.3% larger. In the measured cell, the relaxed fractional coordinates put every atom within 0.06 Å of its measured place."], "notes_on_the_results": {"notes": ["Relaxed CuInSe₂: space group I-42d, 8 atoms in the primitive cell, 25.36 Å³ per atom, 5.51 g/cm³", "Neighbours: Cu has 4 Se at 2.44 Å [CuSe₄ tetrahedron]. In has 4 Se at 2.65 Å [InSe₄ tetrahedron]. Se has 2 Cu at 2.44 Å and 2 In at 2.65 Å.", "Formation energy: −0.430 eV per atom, from fcc Cu (space group Fm-3m), tetragonal In (space group I4/mmm) and trigonal Se (space group P3_121).", "Magnetism: no moments. No lower state came from starting with parallel spins.", "Band gap (optB88-vdW): none, or under 0.05 eV, as the valence and conduction bands touch or nearly do. They are at most 0.01 eV apart, and the search goes no further. The density of states at the Fermi level, averaged over about 0.1 eV, is under 0.02 per eV per atom."]}, "run_times": {"this_calculation": ["VASP, optB88-vdW single point, 4 runs (8 atoms): from 36 s (147 k-points, light settings) to 83 s (245 k-points) on 16 vCPUs, summing to 3.5 min.", "The learned potential PET-OMat, finite-difference Hessian to precondition DFT's relaxation (8 atoms): 18 s on 4 vCPUs (AMD EPYC).", "VASP, optB88-vdW relaxation (8 atoms, 5×5×5 k-mesh, 3 steps): 1.8 min on 16 vCPUs (Intel Xeon).", "VASP, optB88-vdW single point with band energies (8 atoms, 245 k-points, bands at 256 k-points): 3.5 min on 16 vCPUs (AMD EPYC).", "Together these used 2.4 vCPU-hours."]}}